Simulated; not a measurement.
{"formula": "Sr2In4Ga3Al", "space_group": "P-4m2", "property": "optical response and colour of a metal", "method": {"name": "r²SCAN", "program": "dft", "known_error": "In our tests on 21 metals, its reflectance near 633 nm missed the measured one by 4 percentage points in the median, but by 19 to 28 in copper, TiN and AuAl₂, and in an earlier test by 38 in VN."}, "notes": ["The spectrum is that of independent particles, without local fields or spin–orbit coupling. The free electrons' damping isn't calculated, but taken as 0.1 eV. The transitions between bands are smeared by 0.1 eV, and their lifetimes, which would smooth peaks and dips, are left out.", "A reflectance is a flat surface's at normal incidence, and the colour is that of its mirror reflection in daylight. They and ε are means over polarisations. The film is free-standing and has that mean ε, and the sunlight is AM1.5G. The sphere is far smaller than the wavelength, and a value for a range is a mean over photon energy.", "The lowest plasmon is taken as the first energy at which ε₁ rises through zero with an ε₂ under 2, or under 5 if that zero is sharp. The strongest peak of energy loss can lie far higher. Over 8 eV ε₁ often grazes zero, so the plasmon can be many eV wide, and another zero could have counted. Its energy hasn't been tested against measurement."], "values": {"unscreened_plasma_energy_of_free_electrons_eV": 3.88, "least_unscreened_plasma_energy_over_polarisations_eV": 2.41, "polarisation_of_plasmon_and_onset": "across c", "lowest_plasmon_eV": 11.77, "interband_onset_eV": null, "reflectance_percent": {"450 nm": 65, "550 nm": 61, "633 nm": 59, "650 nm": 59}, "permittivity_at_633_nm": {"ε1": 2.4, "ε2": 31}, "interband_ε2": {"0.5 eV": 47, "0.75 eV": 23, "1 eV": 19, "1.25 eV": 22, "1.5 eV": 28, "2 eV": 30, "3 eV": 18, "5 eV": 3.9}, "colour_CIELAB": {"L*": 82, "a*": 0, "b*": -3, "C*": 3}, "sunlight_absorbed_by_an_opaque_piece_percent": 38, "daylight_through_a_10_nm_film_percent": 14, "width_of_hyperbolic_range_eV": 0.17, "absorption_of_a_small_sphere_in_water_um2_per_um3": {"400 to 700 nm": 10, "700 to 1350 nm": 4.6}, "mean_interband_ε2_from_800_to_2500_nm": 24}, "structure": {"cell": {"a": 4.677, "c": 11.463}, "sites": [["Sr", "2g", 0, 0.5, 0.252], ["In", "1a", 0, 0, 0], ["In", "1b", 0.5, 0.5, 0], ["In", "2g", 0, 0.5, 0.6326], ["Ga", "1c", 0.5, 0.5, 0.5], ["Ga", "2g", 0, 0.5, 0.8636], ["Al", "1d", 0, 0, 0.5]], "relaxed_in": "r²SCAN", "starting_structure": "a calculated one from the Alexandria database"}, "ground_state": {"method": "r²SCAN", "program": "dft", "energy_above_hull_meV_per_atom": 46, "magnetic_order": "none"}, "notes_on_the_results": {"notes": ["The free electrons' plasma energy is 3.88 eV (4.4 across c and 2.4 along c). The plasmon is given for light polarised across c, where the crystal conducts best. That polarisation's ε₁ first rises through zero at 1.39 eV, but with an ε₂ of 19 that is too damped to count as a plasmon. The lowest zero that is sharp, or has little loss, is the plasmon at 11.77 eV.", "Up to 8 eV, the mean ε₂ of the transitions between bands has a local peak of 31 at 1.7 eV. For light polarised across c, the ε₂ of the transitions between bands is already over 1 at 0.3 eV, the lowest energy that is looked at, so no onset is given. A clear window, in which it stays under 1 just above the plasmon, is looked for only where the plasmon lies under 5 eV.", "The absorption of a small sphere of it in water has no strong, clear peak between 0.5 and 5 eV, but rises to 107 μm² per μm³ by 5 eV. The sphere's plasmon needs ε₁ near −3.5 and a small ε₂.", "From 0.76 eV to 0.93 eV the crystal is hyperbolic: ε₁ is negative for one polarisation and positive for another, and in both larger in size than ε₂. The loss matters least at 0.85 eV, where ε is −35 + 25i across c and 20 + 14i along c. Its lower end is set by the positive ε₁, and just beyond it ε is 16 + 16i along c. Its upper end is set by the negative ε₁, and just beyond it ε is −23 + 24i across c."]}, "run_times": {"this_property": ["r²SCAN single point with independent-particle optics (10 atoms, 256 k-points, 128-point k-mesh for the optics, 138 bands, k·p interpolation between the k-points): 2.2 min on 4 vCPUs (AMD EPYC)."]}}